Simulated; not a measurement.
{"formula": "CsRb2CeF6", "space_group": "P2_1/c", "property": "orbital make-up of the electronic states", "method": {"name": "r²SCAN+U (U = 1 eV on Ce), with Löwdin's projections of the states", "program": "dft", "known_error": "We haven't tested it with a U on an f shell, and without a U another choice of orbitals often changes a share by 10 to 60% of itself, and typically moves a centre by 0.1 eV, or by 0.3 for an early metal's d and 0.7 for a metal's p."}, "notes": ["The DFT code projects the states on free atoms' orbitals, made orthogonal by Löwdin's method, and our own script averages over energy, so counts and shares are approximate.", "A shell's centre is the mean energy of the middle 80% of its filled states, over all its element's atoms, and its marks are the means around their 10% and 90% points. Its count includes its share of the bonds, so a formally empty shell has one too.", "What a shell has below the lowest energy that is counted, as in the 2s bands of N, O and F, is left out, so its count can be short.", "Energies are from the valence-band top, and states are counted down to −12 eV, or −17 for Cs 5p and Rb 4p. A shell may have gaps between its marks, so its centre is a mean and needn't be a level. Weight in a distant band can pull a mark far out, and the centre too.", "The U lowers the filled states of the shell that it acts on and raises the empty ones, so these figures depend on its size.", "The shares of the highest filled and the lowest empty state are means over any states that are degenerate with them. Those within 0.3 eV can differ, since a flatter band nearby can outweigh that state.", "The rest of the states lies in shells that aren't named, such as most elements' outer s, or in no orbital, as between the atoms. At the lowest empty state it is so large that the named shells are a poor description. Most metals' empty p shells aren't projected on, so their neighbours' counts and shares take in part of that weight.", "The empty d shell of Cs isn't projected on, so the other atoms' shares take in part of that weight.", "The d shell of Ce is wide enough to take in part of the neighbours' states, so its weight in the filled states can be too high.", "These states are calculated without spin–orbit coupling, which would split Ce 4f, Cs 5p and Rb 4p.", "The remaining notes are on the crystal's structure and ground state.", "In our tests on UO₂, CeO₂ and CeF₃, the gap in r²SCAN+U was about 1 to 3 eV too narrow (against the measured gaps in Chen and Kaltsoyannis, J. Phys. Chem. C 126, 11426, 2022; Lukens et al., Chemical Science, 2023; and Itoh et al., Journal of Luminescence, 2009).", "r²SCAN+U can choose the wrong magnetic order, or give one to a crystal that really has none."], "caution": "The crystal's structure or ground state is in some doubt; see the notes after the results.", "structure": {"cell": {"a": 6.777, "b": 7.178, "c": 11.56, "beta": 123.78}, "sites": [["Cs", "2a", 0, 0, 0], ["Rb", "4e", 0.2169, 0.0428, 0.7297], ["Ce", "2d", 0.5, 0, 0.5], ["F", "4e", 0.1792, 0.1564, 0.4697], ["F", "4e", 0.2412, 0.7498, 0.3988], ["F", "4e", 0.4126, 0.0989, 0.2865]], "relaxed_in": "r²SCAN+U (U = 1 eV on Ce)", "starting_structure": "a calculated one from the Alexandria database"}, "values": {"filled_shells": {"Cs 5p": {"electrons_per_atom": 5.9, "centre_eV": -9.16, "lower_mark_eV": -9.2, "upper_mark_eV": -8.2}, "Rb 4p": {"electrons_per_atom": 6.0, "centre_eV": -11.66, "lower_mark_eV": -11.7, "upper_mark_eV": -11.6}, "Ce 5d": {"electrons_per_atom": 1.0, "centre_eV": -5.8, "lower_mark_eV": -6.5, "upper_mark_eV": -5.5}, "Ce 4f": {"electrons_per_atom": 1.2, "centre_eV": -0.48, "lower_mark_eV": -5.0, "upper_mark_eV": 0.0}, "F 2p": {"electrons_per_atom": 5.7, "centre_eV": -5.25, "lower_mark_eV": -5.9, "upper_mark_eV": -4.8}}, "shares_within_0.3_eV_of_the_valence_band_top_percent": {"Ce 4f": 100}, "shares_within_0.3_eV_of_the_conduction_band_bottom_percent": {"Ce 4f": 91, "F 2p": 2, "the rest": 6}, "shares_of_the_highest_filled_state_percent": {"Ce 4f": 100}, "shares_of_the_lowest_empty_state_percent": {"Ce 5d": 2, "the rest": 98}, "other_spins_edge_below_the_valence_band_top_eV": 4.57, "other_spins_edge_above_the_conduction_band_bottom_eV": 0.02, "top_and_bottom_have_opposite_spins": false}, "ground_state": {"method": "r²SCAN+U", "program": "dft", "energy_above_hull_meV_per_atom": 30, "magnetic_order": "ferromagnetic", "kind_of_order_is_decided_in_this_method": false}, "notes_on_the_results": {"notes": ["The highest energy at which Cs 5p holds most of the states is −9.09 eV, and the next band begins 2.85 eV above that. The highest energy at which Rb 4p holds most of the states is −11.54 eV, and the next band begins 2.30 eV above that.", "The remaining notes are on the crystal's structure and ground state.", "The magnetic order is undecided, since the lowest states are too close to rank with confidence.", "The electrons with a U may settle in several states, and this is the lowest that a search found in this cell."]}, "run_times": {"this_property": ["r²SCAN+U single point with density of states (20 atoms, 48 k-points, 384-point k-mesh for the density of states, spin-polarised): 2.4 min on 16 vCPUs (Intel Xeon)."]}}